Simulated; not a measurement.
{"formula": "Ba2SbO4", "space_group": "I4/mmm", "property": "relaxed structure and formation energy", "method": {"name": "r²SCAN", "program": "dft", "known_error": "On oxides and halides in our tests, it missed measured formation enthalpies by 0.07 eV per atom and volumes by 1% on average. Its competing phases and elements may have used any of our builds. Put on one zero, their energies agreed within 0.13 meV per atom in nine of ten, but about one magnetic run in fifty ended in another state."}, "notes": ["A learned potential took the relaxation's first steps, and DFT finished it. No distortion of lower symmetry was looked for, except any that an order of spins or orbitals brings, so the crystal may be unstable against one.", "The values with spin–orbit coupling rest on a further run, with no atom moved. All the others leave it out.", "The hull is built from a list of measured and predicted phases of these elements, in the same method. Most of those were relaxed by a learned potential and then loosely by DFT, which in a few left the potential's cell as it was.", "The states at the Fermi level are averaged over about 0.1 eV.", "A label such as O1 counts that element's sites, in the structure's order.", "The formation energy is relative to bcc Ba, rhombohedral Sb and O₂ molecules.", "Our list of phases has no other structure of this formula, so none was compared."], "caution": "Some of these results are doubtful; see the notes after them.", "values": {"formation_energy_eV_per_atom": -2.366, "energy_above_hull_meV_per_atom": 115, "cohesive_energy_eV_per_atom": 4.93, "band_gap_eV": 0.0, "states_at_fermi_level_per_eV_per_atom": 0.09, "unenhanced_sommerfeld_coefficient_mJ_per_K2_per_mol_of_atoms": 0.22, "density_g_per_cm3": 6.34, "volume_Å3_per_atom": 17.24, "magnetic_order": "none", "formation_energy_with_spin_orbit_eV_per_atom": -2.359, "band_gap_with_spin_orbit_eV": 0.0, "states_at_fermi_level_with_spin_orbit_per_eV_per_atom": 0.09, "dimensions_of_bonding": 3, "is_polar": false, "nearest_neighbours_Å": {"Sb–O": 2.12, "Ba–O": 2.6}, "neighbours": {"Ba": "9 O (1 at 2.60, 4 at 2.89 and 4 at 3.00 Å)", "Sb": "6 O (4 at 2.12 and 2 at 2.16 Å) [SbO₆ octahedron]", "O1": "2 Sb at 2.12 Å (180° apart) and 4 Ba at 2.89 Å", "O2": "1 Sb at 2.16 Å and 5 Ba (1 at 2.60 and 4 at 3.00 Å)"}, "shortest_distances_of_other_pairs_Å": {"Ba–Sb": 3.59, "Ba–Ba": 3.95}, "lowest_mixture_of_other_formulas": [{"formula": "Ba5Sb2O10", "space_group": "Cmc2_1", "share_of_atoms": 0.607, "formation_energy_eV_per_atom": -2.533, "structure_is_by_analogy": true}, {"formula": "Ba3Sb2O6", "space_group": "P-1", "share_of_atoms": 0.393, "formation_energy_eV_per_atom": -2.399, "structure_is_from": "the Materials Project"}], "energy_above_that_mixture_meV_per_atom": 115}, "structure": {"cell": {"a": 4.235, "c": 13.453}, "sites": [["Ba", "4e", 0, 0, 0.3533], ["Sb", "2a", 0, 0, 0], ["O", "4c", 0, 0.5, 0], ["O", "4e", 0, 0, 0.1602]], "relaxed_in": "r²SCAN", "before_relaxation": {"source": "a calculated one from the Alexandria database", "space_group": "I4/mmm", "cell": {"a": 4.285, "c": 13.585}, "sites": [["Ba", "4e", 0, 0, 0.3539], ["Sb", "2a", 0, 0, 0], ["O", "4c", 0, 0.5, 0], ["O", "4e", 0, 0, 0.1599]]}}, "notes_on_the_results": {"notes": ["Through its 9 O, Ba shares faces with 5 Ba and 4 Sb, edges with 4 Ba, and corners with 8 Ba and 1 Sb. Through its 6 O, Sb shares faces with 8 Ba, and corners with 2 Ba and 4 Sb (Sb–O–Sb 180°).", "No moments survive from a start with parallel spins.", "By the formula's charges, its Sb has a partly filled s shell, so in the real crystal those ions may split into two valences and open a gap. In our tests BaBiO₃, SrBiO₃ and BiO₂ were metals with one Bi site, but had gaps in lower forms with two."]}, "run_times": {"relaxation_and_ground_state": ["The learned potential PET-MAD, first guess at the structure, which DFT may not use (7 atoms): 15 s on 4 vCPUs (AMD EPYC).", "r²SCAN single point, 4 runs (7 atoms): from 4 s (147 k-points, light settings) to 15 s (800 k-points) on 4 vCPUs, summing to 35 s.", "r²SCAN relaxation (7 atoms, 400 k-points, 4 steps): 28 s on 4 vCPUs (Intel Xeon).", "r²SCAN single point with band energies (7 atoms, 400 k-points, bands at 172 k-points): 30 s on 4 vCPUs (Intel Xeon).", "r²SCAN single point with density of states (7 atoms, 147 k-points, 1,176-point k-mesh for the density of states): 12 s on 4 vCPUs (AMD EPYC).", "r²SCAN+SOC single point with density of states (7 atoms, 147 k-points, 1,176-point k-mesh for the density of states): 20 s on 16 vCPUs (Intel Xeon).", "Together these used 13 vCPU-minutes."]}}